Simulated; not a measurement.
{"formula": "Mn2Fe3Al3", "space_group": "Immm", "property": "Bader charges", "method": {"name": "r²SCAN, with Bader's analysis of the density", "program": "our DFT code", "known_error": "In our tests on over 100 crystals, our DFT code's and VASP's mean charges of an element differed by 0.01 e in the median, and by about 0.3 e at most, in perchlorates, where our DFT code's match a calculation with all the electrons."}, "notes": ["Sites are numbered by element in the order of the structure's list, and are given only where an element's atoms differ by 0.05 e or more.", "A Bader charge is not an oxidation state: in a salt it's usually smaller, and in an alloy it also counts how the atoms share the space.", "Our own script averages the atoms' charges, and gives any maximum of the density on a bond between two like atoms of a non-metal or metalloid to those atoms.", "Electrons between the atoms, as in an electride, count as an atom's unless the density has a maximum there.", "The remaining notes are on the crystal's structure and ground state.", "r²SCAN puts the magnetic metals Cr, Fe and Co too low in energy beside many of their compounds, so one that has been made can seem unstable, most of all where that element is among its competing phases.", "r²SCAN can give a metal moments that are too large, or that the real one lacks, and can choose the wrong order."], "caution": "The crystal's structure or ground state is in some doubt; see the notes after the results.", "structure": {"cell": {"a": 3.842, "b": 3.604, "c": 15.184}, "sites": [["Mn", "4i", 0, 0, 0.246], ["Fe", "2a", 0, 0, 0], ["Fe", "4j", 0.5, 0, 0.3819], ["Al", "2c", 0.5, 0.5, 0], ["Al", "4j", 0.5, 0, 0.1281]], "relaxed_in": "r²SCAN", "starting_structure": "a calculated one from the Alexandria database"}, "values": {"mean_charges_e": {"Mn": -0.12, "Fe": -0.78, "Al": 0.85}, "charges_of_unlike_sites_e": {"Fe1": -0.67, "Fe2": -0.83, "Al1": 0.79, "Al2": 0.89}, "mean_basin_volumes_Å3": {"Mn": 13.8, "Fe": 15.6, "Al": 10.2}}, "ground_state": {"method": "r²SCAN", "program": "our DFT code", "energy_above_hull_meV_per_atom": 63, "magnetic_order": "antiferromagnetic"}, "notes_on_the_results": {"notes": ["The remaining notes are on the crystal's structure and ground state.", "The crystal's relaxation moved far from the starting structure.", "In its magnetic order, a distortion strains the crystal by up to 0.4% and shifts atoms by up to 0.04 Å, which is averaged out in the structure that is given."]}, "run_times": {"this_property": ["Our DFT code, r²SCAN single point with Bader charges (16 atoms, 540 k-points, spin-polarised): 72 s on 16 vCPUs (AMD EPYC)."]}}